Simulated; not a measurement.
{"formula": "NdCo12B6", "space_group": "R-3m", "property": "magnetic ground state among collinear orders", "method": {"name": "r²SCAN", "program": "our DFT code", "known_error": "On metals of V to Ni other than oxides and halides in our tests, it told rightly whether a magnet has a net moment or is an antiferromagnet in 82 of 96, made strong magnets' net moments 14% too large on average, and gave moments to 13 of 22 that have no magnetic order. Its competing phases and elements may have used one too. Put on one zero, their energies agreed within 0.13 meV per atom in nine of ten, but about one magnetic run in fifty ended in another state."}, "notes": ["The moments are spins alone, and a site's is that within a sphere whose radius is about 0.4 of its atom's shortest bond.", "A label such as Co1 counts that element's sites, in the structure's order.", "Moments that are too large can reverse the polarisation's sign, as they do in iron.", "Nd is calculated as trivalent, with its 4f electrons held in the core, so their moment and levels are left out. Its PAW file is pslibrary's, regenerated with an added f projector that was set by agreement with VASP.", "In our tests r²SCAN made most magnetic metals' net moments too large, a few by over half. A weak moment can be several times too large, and even a large one may not be real."], "caution": "Some of these results are doubtful; see the notes after them.", "structure": {"cell": {"a": 9.386, "c": 7.391}, "sites": [["Nd", "3a", 0, 0, 0], ["Co", "18g", 0.3666, 0, 0.5], ["Co", "18h", 0.0914, 0.9086, 0.3694], ["B", "18h", 0.1479, 0.8521, 0.6227]], "relaxed_in": "r²SCAN", "starting_structure": "a calculated one from the Materials Project"}, "values": {"magnetic_order_without_4f_moments": "ferromagnetic", "kind_of_order_is_decided_in_this_method": true, "net_moment_without_4f_moments_μB_per_formula_unit": 9.6, "magnetisation_without_4f_moments_T": 0.6, "site_moments_without_4f_moments_μB": {"Nd": -0.09, "Co1": 0.47, "Co2": 1.35, "B": -0.07}, "spin_polarisation_at_fermi_level_percent_without_4f_moments": -28, "list_of_orders": [{"order": "parallel spins", "energy_meV_per_magnetic_atom": 0}, {"order": "spins opposed in none of the Co2–Co2 pairs at 2.44 Å, 1/12 of the Co1–Co2 pairs at 2.47 Å and 1/6 of the Co2–Co2 pairs at 2.50 Å", "energy_meV_per_magnetic_atom": 10.3}, {"order": "spins opposed in none of the Co2–Co2 pairs at 2.44 Å, half of the Co1–Co2 pairs at 2.47 Å and all of the Co2–Co2 pairs at 2.50 Å", "energy_meV_per_magnetic_atom": 72}, {"order": "spins opposed in all of the Co2–Co2 pairs at 2.44 Å and none at 2.50 Å (1.4 μB on only half of the Co)", "energy_meV_per_magnetic_atom": 85}]}, "ground_state": {"method": "r²SCAN", "program": "our DFT code", "energy_above_hull_meV_per_atom": 0}, "notes_on_the_results": {"notes": ["By their coarse meshes of k-points, the list's energies can be several meV off.", "The polarisation is averaged over about 0.1 eV, and is negative since it favours the minority spin.", "This is the lowest state found from 13 collinear starts. The list's distances and energies, per magnetic atom, are from rougher runs with fewer k-points, on the structure relaxed from parallel spins. With the two compared states relaxed and with the full k-points, the best other state lies 7.8 meV per magnetic atom higher. The best other state turns over less often than the simplest orders do, as with two layers up and two down, or unevenly, as with one spin in four. Against parallel spins, the lowest of the simplest lies at +56 meV per magnetic atom with the full k-points. The list leaves out further states, from +102 up. The atoms that count as magnetic here are half of the Co."]}}